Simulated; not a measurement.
{"formula": "Na4DyPu3S8", "space_group": "R-3m", "property": "refractive index and optical absorption", "method": {"name": "r²SCAN by independent particles, moved to HSE06's gap, without excitons, local fields, phonons or spin–orbit coupling", "program": "our DFT code", "known_error": "We have no test on magnets or with 4f electrons held in the core, and in our tests on 54 other crystals with direct gaps over 1.2 eV, it missed the refractive index measured below the gap by 3% on average."}, "notes": ["Spin–orbit coupling, which is left out, splits a partly filled f shell, and may change the gap and this spectrum markedly.", "The onsets share the error of HSE06's gap. We have no test on such magnets, and in our tests on four magnetic dioxides of actinides HSE06 missed the measured gap by 0.3 eV on average.", "Coordinates of k are in the reciprocal axes of the conventional cell.", "The remaining notes are on the crystal's structure and ground state.", "Dy is calculated as trivalent, with its 4f electrons held in the core, so their moment and levels are left out. Its PAW file is pslibrary's, regenerated with an added f projector that was set by agreement with VASP.", "A partly filled 5f shell has several states in r²SCAN, and a calculation can end in one that is up to 0.1 eV per atom above the lowest, with another gap and another ranking of the magnetic orders.", "r²SCAN puts the filled 5f levels of plutonium too high and the empty ones too low, so the real gap may be much wider than r²SCAN's.", "With spin–orbit coupling a gap in r²SCAN is usually too narrow, so it needn't be nearer the real one than the gap without.", "The ground state's values with spin–orbit coupling are our DFT code's without it, plus the changes that VASP finds in r²SCAN, since our DFT code can't add it with our PAW files that hold 4f electrons in the core.", "r²SCAN can choose the wrong magnetic order, or give one to a crystal that really has none."], "caution": "The crystal's structure or ground state is in some doubt; see the notes after the results.", "values": {"refractive_index_at_long_wavelengths": 2.26, "electronic_permittivity": 5.13, "refractive_index_at_589_nm": 2.47, "refractive_index_at_589_nm_by_polarisation": {"across c": 2.6, "along c": 2.18}, "birefringence_at_long_wavelengths": 0.254, "birefringence_at_589_nm": 0.411, "abbe_number": null, "onset_of_direct_absorption_at_1_per_μm_eV": 2.32, "onset_above_band_gap_eV": 0.01, "onset_of_direct_absorption_at_10_per_μm_eV": 2.9, "direct_absorption_at_589_nm_per_μm": 0, "efficiency_of_an_ideal_solar_cell_0.5_μm_thick_by_direct_absorption_percent": 15.7}, "structure": {"cell": {"a": 8.115, "c": 19.794}, "sites": [["Na", "3a", 0, 0, 0], ["Na", "9e", 0.5, 0, 0], ["Dy", "3b", 0, 0, 0.5], ["Pu", "9d", 0.5, 0, 0.5], ["S", "6c", 0, 0, 0.2441], ["S", "18h", 0.1641, 0.8359, 0.5765]], "relaxed_in": "r²SCAN", "starting_structure": "a calculated one from the Alexandria database"}, "ground_state": {"method": "r²SCAN", "program": "our DFT code", "energy_above_hull_meV_per_atom": 0, "magnetic_order_without_4f_moments": "ferromagnetic", "kind_of_order_is_decided_in_this_method": false}, "notes_on_the_results": {"notes": ["Every transition is moved up by 1.54 eV, which makes the least direct gap 2.32 eV, as in HSE06. That is also its band gap. The calculated cell is nearly 4 copies of a smaller one, whose bands it folds together, so the least direct gap here may be an indirect gap of that smaller cell.", "The transition across r²SCAN's least direct gap, at a point near k = (0.32, 0, 0.67) in this cell's folded zone, is forbidden or nearly so: its Kane energy 2|p|²/m is under 0.01 eV. No transition at that point up to 3.0 eV higher has a mean Kane energy of 1 eV.", "The polarisations' onsets lie close together: their spread, from where one reaches 1 per μm to where all do, is 0.02 eV.", "Up to 9 eV, the mean ε₂, smoothed by 0.1 eV, has peaks of 3.8 at 3.2 eV and 2.3 at 4.7 eV.", "The mean index rises by 0.0459 from 656 to 486 nm, for an Abbe number of 32.0, which doesn't count, since the crystal absorbs at or near those wavelengths.", "Sunlight (AM1.5G) offers 8.7 mA/cm² above the band gap of 2.32 eV, of which a film 500 nm thick on a mirror, with no reflection at its front, absorbs 8.5. With only the radiative loss of a perfect absorber with that gap, a film's efficiency would be 15.7%. That is as uncertain as the absorption near the edge.", "The shift exceeds the gap that it corrects, so the strength of the absorption near the edge is uncertain. Where that absorption is strong, the index is uncertain too, even at long wavelengths. In a magnet one shift for all transitions is crude, and those within an ion's own shell, which colour many such crystals, are missing. With Pu, spin–orbit coupling could lower the edge by anything from almost nothing to about 1.2 eV, and no value from this spectrum is corrected for that. If p, d or f levels of Pu form a band edge, spin–orbit coupling mixes them, which can brighten a weak or forbidden transition, though not one that parity forbids. The 4f electrons of Dy are held in the core, so every transition from or to them is missing, and the real crystal can absorb light below these onsets. r²SCAN misplaces the f levels of Pu, so the transitions from or to them are unreliable.", "The remaining notes are on the crystal's structure and ground state.", "The ground state's moments on plutonium are the spins alone, without the orbital moments that spin–orbit coupling brings. The real moments on plutonium, and their order, may be quite different, or they may vanish.", "The magnetic order is undecided, since the lowest states are too close to rank with confidence.", "The ground state's band edges weren't searched for again with spin–orbit coupling, so its gap with that may be too wide."]}, "run_times": {"this_property": ["Our DFT code, HSE06 single point with band energies, 2 runs (16 atoms, 3×3×3 k-mesh, bands at 8 k-points, spin-polarised): 9.3 to 14 min each on 16 vCPUs (Intel Xeon).", "Our DFT code, PBEsol+U single point, 2 runs (16 atoms, 9 k-points, spin-polarised): 17 to 40 s each on 4 vCPUs (Intel Xeon).", "Our DFT code, PBEsol+U search for the lowest filling of the orbitals (16 atoms, 9 k-points, spin-polarised, light settings): 1.7 min on 4 vCPUs (Intel Xeon).", "Our DFT code, r²SCAN single point with independent-particle optics, 2 runs (16 atoms, 128 k-points, spin-polarised): 48 s (1 k-point for the optics, 65 empty bands) and 12 min (111 empty bands, k·p interpolation between the k-points) on 16 vCPUs (Intel Xeon).", "Together these used 9.8 vCPU-hours."]}}